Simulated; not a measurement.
{"formula": "La6Ge3TeS2", "space_group": "C2/m", "property": "band gap", "method": {"name": "HSE06, without phonons or spin–orbit coupling, but for the values that name the coupling", "program": "dft", "known_error": "In our tests HSE06 closed several narrow gaps, of up to 0.3 eV, and an optical one of 0.75 eV. A zero can also be false where the real crystal has a lower symmetry."}, "notes": ["The calculation keeps the crystal's symmetry, so it could miss a gap that needs orbitals or charges to order, or atoms to pair."], "caution": "The crystal's structure or ground state is in some doubt; see the notes after the results.", "structure": {"cell": {"a": 19.066, "b": 4.377, "c": 8.774, "beta": 103.06}, "sites": [["La", "4i", 0.1666, 0, 0.0844], ["La", "4i", 0.1735, 0, 0.5858], ["La", "4i", 0.4988, 0, 0.2329], ["Ge", "2a", 0, 0, 0], ["Ge", "4i", 0.3351, 0, 0.6693], ["Te", "2c", 0, 0, 0.5], ["S", "4i", 0.3315, 0, 0.1641]], "relaxed_in": "r²SCAN+rVV10", "starting_structure": "a calculated one from the Alexandria database"}, "values": {"band_gap_eV": 0.0, "band_gap_with_spin_orbit_eV": 0.0}, "ground_state": {"method": "r²SCAN+rVV10", "program": "dft", "energy_above_hull_meV_per_atom": 49, "band_gap_eV": 0.0, "band_gap_with_spin_orbit_eV": 0.0, "magnetic_order": "none"}, "notes_on_the_results": {"notes": ["The valence and conduction bands overlap, by at least 0.27 eV.", "When HSE06 is made self-consistent with spin–orbit coupling, any gap is still under 0.05 eV.", "The remaining notes are on the crystal's structure and ground state.", "The ground state's bands, in r²SCAN+rVV10, touch or overlap only slightly, and that functional can close a real gap."]}, "run_times": {"this_property": ["HSE06 single point with band energies (12 atoms, 36 k-points, bands at 9 k-points): 40 s on 16 vCPUs (AMD EPYC).", "HSE06+SOC single point with band energies (12 atoms, 36 k-points, bands at 3 k-points): 3.2 min on 32 vCPUs (AMD EPYC).", "Together these used 1.9 vCPU-hours."]}}